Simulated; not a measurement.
{"formula": "PbZrO3", "space_group": "Pbam", "property": "a dopant's or impurity's charge states, levels and formation energy", "of": {"defect": "Mo on Pb's site", "site": ["Pb", "4h", 0.1936, 0.1242, 0.5]}, "series": ["Guests on Pb's site in PbZrO3 (Pbam)", "Mo on Pb's site in different crystals"], "results": {"r²SCAN": {"method": {"name": "r²SCAN supercell at one k-point, searched from several starting structures in PBEsol, corrected for its size, and set against HSE06's band edges", "program": "VASP 6.6.1 for the supercells and the alignment of the band edges, and our DFT code for the host's permittivities, gap in HSE06 and competing phases, with our own scripts for the search, the relaxations and the size correction", "known_error": "As it's run here, against 33 measured levels of 4d and 5d metals on a site (21 in Si or Ge), this method was 0.18 eV off on average, or 14% of the gap (35% at worst), and mostly too high, where guessing mid-gap is 26% off. Any that it didn't find in the gap (5) count as at its edge. That passed our mark. The tests of the method as it's run here weren't blind: the calculation, and our rules for which values count, were refined after results on those cases had been seen, though nothing was fitted to them. Formation energies were checked only for 8 interstitial 3d metals in Si, and were 0.43 eV (16%) from measured ones on average, and mostly too low.", "formation_energies": "They are VASP's, and aren't shifted to our DFT code's, since no repeat in that code gave one. Only one of the host's elements is set by our DFT code's formation energy of the host. VASP's PAW files here are lighter, and on 247 binary compounds such files' formation energies differed from our DFT code's by 2% on average, but by up to 0.6 eV an ion in oxides."}, "values": {"stable_charges": null, "transition_levels": null, "formation_energy_with_fermi_level_at_valence_band_top_eV": null, "formation_energy_with_fermi_level_in_mid_gap_eV": null}}, "HSE06": {"method": {"name": "HSE06 supercell at one k-point, with the atoms relaxed from where r²SCAN left them after a search in PBEsol, and corrected for its size", "program": "Our DFT code, after the semilocal runs in VASP 6.6.1, with our own scripts for the search, the relaxations and the size correction", "known_error": "As it's run here, against 33 measured levels of 4d and 5d metals on a site (21 in Si or Ge), this method was 0.12 eV off on average, or 10% of the gap (32% at worst), and mostly too high, where guessing mid-gap is 26% off. Any that it didn't find in the gap (6) count as at its edge. That passed our mark. The tests of the method as it's run here weren't blind: the calculation, and our rules for which values count, were refined after results on those cases had been seen, though nothing was fitted to them."}, "values": {"stable_charges": null, "transition_levels": null}}, "DD-RSH-CAM": {"method": {"name": "DD-RSH-CAM supercell at one k-point, with the atoms relaxed from where r²SCAN left them after a search in PBEsol, and corrected for its size", "program": "Our DFT code, after the semilocal runs in VASP 6.6.1, with our own scripts for the search, the relaxations and the size correction", "known_error": "As it's run here, against 31 measured levels of 4d and 5d metals on a site (21 in Si or Ge), this method was 0.17 eV off on average, or 13% of the gap (32% at worst), and mostly too high, where guessing mid-gap is 25% off. Any that it didn't find in the gap (6) count as at its edge. That passed our mark. It gave no value for 2 more. The tests of the method as it's run here weren't blind: the calculation, and our rules for which values count, were refined after results on those cases had been seen, though nothing was fitted to them."}, "values": {"stable_charges": null, "transition_levels": null}}}, "explaining_quantities": {"about": "These are for the first supercell, and the charges that came out stable, except those whose energy is only an estimate. Each functional relaxes from the last one's structure, and stops once it's predicted to gain under 8 meV more (16 in r²SCAN, after its first step), so distances may be a few hundredths of an Å off its own minimum, or still the last one's. One k-point can split bonds that should be equal, by as much as 6% for a soft centre in a narrow gap, and so a splitting of that size doesn't show a real distortion. A guest's move off its site may be false too. Orbitals are Kohn–Sham ones at the supercell's one k-point, which misses the band edges, and count from that functional's own valence-band top with no correction for the cell's charge, so they aren't transition levels. The nearest atoms needn't all be bonded.", "host_band_edges_on_r²SCAN's_structure_with_the_mean_potentials_aligned": {"r²SCAN": {"valence_band_top_eV": 0.0, "conduction_band_bottom_eV": 3.27}, "HSE06": {"valence_band_top_eV": -0.44, "conduction_band_bottom_eV": 3.41}}, "r²SCAN": {"moments_and_shares": "within VASP's atomic spheres", "nearest_atoms_of_the_replaced_atom_Å": {"O": [2.51, 2.51, 2.51, 2.65, 2.83, 2.83, 3.01, 3.01]}, "by_charge": {"+4": {"is_settled": false, "nearest_atoms_Å": {"O": [1.72, 2.37], "Zr": [3.12, 3.12]}, "guest_off_its_site_Å": 0.77, "largest_move_of_a_host_atom_Å": 1.62, "the_cell's_moment_μB": 0, "highest_filled_orbital": {"eV": -0.17, "percent_on_the_guest": 0}, "lowest_empty_orbital": {"eV": 1.83, "percent_on_the_guest": 73}}, "+3": {"is_settled": false, "nearest_atoms_Å": {"O": [1.72, 2.07, 2.08, 2.41], "Zr": [3.13, 3.13]}, "guest_off_its_site_Å": 0.72, "largest_move_of_a_host_atom_Å": 1.55, "the_cell's_moment_μB": 1, "moment_on_the_guest_μB": 0.86, "highest_filled_orbital": {"eV": 1.17, "percent_on_the_guest": 74}, "lowest_empty_orbital": {"eV": 2.97, "percent_on_the_guest": 66}}, "+2": {"is_settled": false, "nearest_atoms_Å": {"O": [1.98, 1.98, 2.0, 2.0, 2.28, 2.97], "Zr": [3.0, 3.13]}, "guest_off_its_site_Å": 0.63, "largest_move_of_a_host_atom_Å": 0.65, "the_cell's_moment_μB": 2, "moment_on_the_guest_μB": 1.66, "highest_filled_orbital": {"eV": 1.29, "percent_on_the_guest": 73}, "lowest_empty_orbital": {"eV": 2.78, "percent_on_the_guest": 69}}, "+1": {"is_settled": false, "nearest_atoms_Å": {"O": [2.08, 2.18, 2.18, 2.2, 2.2, 2.35], "Zr": [2.98, 2.98]}, "guest_off_its_site_Å": 0.76, "largest_move_of_a_host_atom_Å": 0.48, "the_cell's_moment_μB": 3, "moment_on_the_guest_μB": 2.45, "highest_filled_orbital": {"eV": 1.9, "percent_on_the_guest": 76}, "lowest_empty_orbital": {"eV": 3.51, "percent_on_the_guest": 52}}, "0": {"is_settled": false, "nearest_atoms_Å": {"O": [2.08, 2.13, 2.13, 2.14], "Zr": [3.08, 3.08, 3.11, 3.12]}, "guest_off_its_site_Å": 1.19, "largest_move_of_a_host_atom_Å": 0.45, "the_cell's_moment_μB": 4, "moment_on_the_guest_μB": 3.05, "highest_filled_orbital": {"eV": 1.57, "percent_on_the_guest": 79}, "lowest_empty_orbital": {"eV": 3.31, "percent_on_the_guest": 44}}, "-1": {"is_settled": false, "nearest_atoms_Å": {"O": [2.08, 2.12, 2.13, 2.13], "Pb": [2.84], "Zr": [3.05, 3.05, 3.07]}, "guest_off_its_site_Å": 1.25, "largest_move_of_a_host_atom_Å": 0.56, "the_cell's_moment_μB": 3, "moment_on_the_guest_μB": 2.4, "highest_filled_orbital": {"eV": 1.94, "percent_on_the_guest": 50}, "lowest_empty_orbital": {"eV": 3.21, "percent_on_the_guest": 41}}, "-2": {"is_settled": false, "nearest_atoms_Å": {"O": [2.11, 2.18, 2.18, 2.19], "Pb": [2.8], "Zr": [2.92, 2.92, 3.0]}, "guest_off_its_site_Å": 1.37, "largest_move_of_a_host_atom_Å": 0.6, "the_cell's_moment_μB": 2, "moment_on_the_guest_μB": 1.69, "highest_filled_orbital": {"eV": 2.12, "percent_on_the_guest": 55}, "lowest_empty_orbital": {"eV": 3.45}}, "-4": {"is_settled": false, "nearest_atoms_Å": {"O": [2.18, 2.21, 2.24, 2.25], "Pb": [2.55], "Zr": [2.86, 2.86, 2.9]}, "guest_off_its_site_Å": 1.43, "largest_move_of_a_host_atom_Å": 0.7, "the_cell's_moment_μB": 0, "highest_filled_orbital": {"eV": 2.24, "percent_on_the_guest": 58}, "lowest_empty_orbital": {"eV": 3.77, "percent_on_the_guest": 7}}}}, "HSE06": {"moments_and_shares": "Hirshfeld's and Voronoi's, in our DFT code", "nearest_atoms_of_the_replaced_atom_Å": {"O": [2.46, 2.5, 2.5, 2.69, 2.81, 2.81, 3.04, 3.04]}, "by_charge": {"+4": {"is_settled": false, "nearest_atoms_Å": {"O": [1.7, 1.87, 1.87, 2.02, 2.02, 2.35], "Zr": [3.11, 3.11]}, "guest_off_its_site_Å": 0.81, "largest_move_of_a_host_atom_Å": 1.7, "the_cell's_moment_μB": 0, "highest_filled_orbital": {"eV": -0.23, "percent_on_the_guest": 0}, "lowest_empty_orbital": {"eV": 2.72, "percent_on_the_guest": 57}}, "+3": {"is_settled": false, "nearest_atoms_Å": {"O": [1.7, 2.0, 2.0, 2.07, 2.07, 2.4], "Zr": [3.11, 3.12]}, "guest_off_its_site_Å": 0.77, "largest_move_of_a_host_atom_Å": 1.64, "the_cell's_moment_μB": 1, "moment_on_the_guest_μB": 0.83, "highest_filled_orbital": {"eV": 0.79, "percent_on_the_guest": 57}, "lowest_empty_orbital": {"eV": 3.92, "percent_on_the_guest": 54}}, "+2": {"is_settled": false, "nearest_atoms_Å": {"O": [1.96, 1.98, 1.99, 2.0, 2.25, 2.93], "Zr": [2.98, 3.11]}, "guest_off_its_site_Å": 0.62, "largest_move_of_a_host_atom_Å": 0.65, "the_cell's_moment_μB": 2, "moment_on_the_guest_μB": 1.62, "highest_filled_orbital": {"eV": 0.9, "percent_on_the_guest": 59}, "lowest_empty_orbital": {"eV": 3.74, "percent_on_the_guest": 53}}, "+1": {"is_settled": false, "nearest_atoms_Å": {"O": [1.99, 2.11, 2.11, 2.19, 2.19, 3.02], "Zr": [2.93, 2.93]}, "guest_off_its_site_Å": 0.69, "largest_move_of_a_host_atom_Å": 0.5, "the_cell's_moment_μB": 3, "moment_on_the_guest_μB": 2.46, "highest_filled_orbital": {"eV": 1.18, "percent_on_the_guest": 65}, "lowest_empty_orbital": {"eV": 4.32, "percent_on_the_guest": 32}}, "0": {"is_settled": false, "nearest_atoms_Å": {"O": [2.08, 2.11, 2.12, 2.12], "Zr": [3.07, 3.07, 3.1, 3.11]}, "guest_off_its_site_Å": 1.23, "largest_move_of_a_host_atom_Å": 0.41, "the_cell's_moment_μB": 4, "moment_on_the_guest_μB": 3.08, "highest_filled_orbital": {"eV": 1.31, "percent_on_the_guest": 67}, "lowest_empty_orbital": {"eV": 4.1, "percent_on_the_guest": 30}}, "-1": {"is_settled": false, "nearest_atoms_Å": {"O": [2.07, 2.11, 2.11, 2.11], "Pb": [2.82], "Zr": [3.05, 3.05, 3.06]}, "guest_off_its_site_Å": 1.26, "largest_move_of_a_host_atom_Å": 0.51, "the_cell's_moment_μB": 3, "moment_on_the_guest_μB": 2.41, "highest_filled_orbital": {"eV": 2.17, "percent_on_the_guest": 36}, "lowest_empty_orbital": {"eV": 4.05, "percent_on_the_guest": 25}}, "-2": {"is_settled": false, "nearest_atoms_Å": {"O": [2.14, 2.17, 2.17, 2.18], "Pb": [2.78], "Zr": [2.91, 2.91, 2.99]}, "guest_off_its_site_Å": 1.36, "largest_move_of_a_host_atom_Å": 0.58, "the_cell's_moment_μB": 2, "moment_on_the_guest_μB": 1.72, "highest_filled_orbital": {"eV": 2.19, "percent_on_the_guest": 45}, "lowest_empty_orbital": {"eV": 4.22, "percent_on_the_guest": 22}}, "-4": {"is_settled": false, "nearest_atoms_Å": {"O": [2.16, 2.2, 2.23, 2.23], "Pb": [2.54], "Zr": [2.85, 2.85, 2.89]}, "guest_off_its_site_Å": 1.45, "largest_move_of_a_host_atom_Å": 0.68, "the_cell's_moment_μB": 0, "highest_filled_orbital": {"eV": 2.35, "percent_on_the_guest": 46}, "lowest_empty_orbital": {"eV": 4.44, "percent_on_the_guest": 4}}}}}, "structure": {"host": {"relaxed_in": "r²SCAN", "relaxed_by": "our DFT code", "cell": {"a": 5.916, "b": 11.826, "c": 8.22}, "sites": [["Pb", "4g", 0.2027, 0.1301, 0], ["Pb", "4h", 0.1936, 0.1242, 0.5], ["Zr", "8i", 0.2397, 0.3762, 0.2504], ["O", "4e", 0, 0, 0.2963], ["O", "4f", 0, 0.5, 0.2687], ["O", "4g", 0.1987, 0.9032, 0], ["O", "4h", 0.2235, 0.8446, 0.5], ["O", "8i", 0.0328, 0.2382, 0.2205]], "starting_structure": "a measured one from the Crystallography Open Database"}, "defect_in_r²SCAN": {"supercell_vectors_Å": [[-5.916, 0.0, 8.22], [5.916, 0.0, 8.22], [0.0, 11.826, 0.0]], "the_16_nearest_atoms_from_the_guest_by_charge_Å": {"+4, not settled": [["O", 0.11, 1.71, 0.0], ["O", -1.21, -0.41, 1.39], ["O", -1.21, -0.41, -1.39], ["O", 1.34, -0.57, 1.39], ["O", 1.34, -0.57, -1.39], ["O", -0.16, -2.37, 0.0], ["Zr", 0.09, -2.34, -2.06], ["Zr", 0.08, -2.35, 2.06], ["O", -3.16, 1.17, 0.0], ["O", 3.29, 1.14, 0.0], ["Pb", -2.75, -2.38, 0.0], ["O", -1.44, 2.26, 2.48], ["O", -1.44, 2.25, -2.49], ["Zr", 2.98, 0.79, -2.03], ["Zr", 2.98, 0.79, 2.03], ["Zr", -3.01, 0.81, 2.01]], "+3, not settled": [["O", 0.06, 1.72, 0.0], ["O", -1.28, -0.53, -1.46], ["O", -1.28, -0.53, 1.46], ["O", 1.32, -0.63, 1.48], ["O", 1.32, -0.63, -1.48], ["O", -0.16, -2.41, 0.0], ["Zr", 0.05, -2.36, -2.06], ["Zr", 0.05, -2.36, 2.06], ["O", -3.17, 1.11, 0.0], ["O", 3.25, 1.08, 0.0], ["Pb", -2.73, -2.37, 0.0], ["O", -1.46, 2.19, 2.5], ["O", -1.46, 2.19, -2.5], ["Zr", 2.93, 0.7, -2.03], ["Zr", 2.93, 0.7, 2.03], ["Zr", -3.0, 0.71, 2.01]], "+2, not settled": [["O", -1.97, 0.15, -0.14], ["O", 0.86, 1.77, -0.18], ["O", -0.23, -1.24, -1.55], ["O", -0.36, -1.42, 1.36], ["O", -0.44, 1.07, 1.96], ["O", -0.58, 1.29, -2.62], ["Zr", -2.21, -0.25, 2.01], ["Zr", -2.14, -0.23, -2.27], ["Zr", 0.89, 2.71, 1.92], ["Zr", 0.86, 2.71, -2.21], ["O", 2.52, -1.83, 1.8], ["O", 2.5, 1.28, 2.26], ["O", 0.74, -3.55, -0.14], ["Pb", -2.35, 2.9, -0.13], ["Pb", -1.76, -3.34, -0.11], ["O", 2.48, 1.29, -2.56]], "+1, not settled": [["O", -2.06, -0.3, 0.0], ["O", -0.44, 1.08, 1.84], ["O", -0.43, 1.08, -1.85], ["O", -0.26, -1.55, -1.54], ["O", -0.26, -1.55, 1.54], ["O", 1.34, 1.93, 0.0], ["Zr", -2.06, -0.41, 2.12], ["Zr", -2.07, -0.4, -2.12], ["Zr", 0.97, 2.6, 2.02], ["Zr", 0.97, 2.6, -2.01], ["Pb", -2.31, 2.69, 0.0], ["Pb", -1.61, -3.34, 0.0], ["O", 2.63, 1.2, 2.4], ["O", 2.64, 1.21, -2.4], ["O", 0.86, -3.68, 0.0], ["O", 2.64, -1.97, -2.09]], "0, not settled": [["O", 1.31, 1.61, 0.0], ["O", -1.87, -1.02, 0.01], ["O", -0.23, 0.33, 2.09], ["O", -0.18, 0.28, -2.11], ["Zr", -2.0, -1.0, -2.11], ["Zr", -2.0, -0.99, 2.13], ["Zr", 1.04, 2.06, -2.09], ["Zr", 1.06, 2.04, 2.1], ["Pb", -2.27, 2.2, -0.03], ["O", -0.62, -2.64, 1.92], ["O", -0.69, -2.7, -1.91], ["O", 2.72, 0.69, 2.37], ["O", 2.8, 0.77, -2.28], ["O", -0.54, 3.35, -1.89], ["O", 2.44, -2.36, -1.98], ["O", -0.45, 3.43, 1.89]], "-1, not settled": [["O", 1.42, 1.52, 0.0], ["O", -1.76, -1.18, 0.0], ["O", -0.1, 0.19, 2.12], ["O", -0.09, 0.18, -2.12], ["Pb", -1.95, 2.07, 0.0], ["Zr", -1.96, -1.02, -2.11], ["Zr", -1.96, -1.01, 2.11], ["Zr", 1.09, 2.0, -2.06], ["Zr", 1.09, 1.99, 2.06], ["O", -0.65, -2.75, 1.99], ["O", -0.66, -2.76, -1.98], ["O", 2.83, 0.69, 2.31], ["O", 2.87, 0.73, -2.27], ["O", -0.55, 3.26, -1.82], ["O", -0.53, 3.28, 1.81], ["O", -3.1, 0.69, -2.18]], "-2, not settled": [["O", 1.52, 1.47, 0.0], ["O", -0.02, 0.15, -2.17], ["O", -0.02, 0.14, 2.18], ["O", -1.79, -1.26, 0.0], ["Pb", -1.88, 2.07, 0.01], ["Zr", -1.79, -1.03, 2.06], ["Zr", -1.79, -1.03, -2.06], ["Zr", 1.16, 1.89, -2.02], ["Zr", 1.16, 1.89, 2.02], ["O", -0.53, -2.8, -1.95], ["O", -0.55, -2.81, 1.95], ["O", -0.43, 3.23, -1.8], ["O", -0.45, 3.22, 1.82], ["O", 2.91, 0.61, -2.31], ["O", 2.92, 0.62, 2.3], ["O", -3.02, 0.64, 2.2]], "-4, not settled": [["O", 1.72, 1.34, 0.0], ["O", -1.67, -1.45, 0.0], ["O", 0.09, 0.01, -2.24], ["O", 0.1, 0.0, 2.25], ["Pb", -1.72, 1.88, 0.02], ["Zr", -1.74, -1.03, -2.02], ["Zr", -1.74, -1.03, 2.03], ["Zr", 1.14, 1.82, -1.95], ["Zr", 1.14, 1.82, 1.96], ["O", -0.48, -2.85, -1.97], ["O", -0.5, -2.86, 1.98], ["O", 2.92, 0.52, -2.35], ["O", 2.95, 0.54, 2.34], ["O", -0.24, 3.35, -1.96], ["O", -0.26, 3.34, 1.99], ["O", -3.09, 0.5, 2.36]]}}}, "notes": {"on all the methods": ["Charges from +4 to −4 were calculated, in a supercell of 80 atoms whose images lie 10.1 Å apart. There, at one mean-value k-point, away from Γ, VASP relaxed 111 defect structures with PBEsol, and then, with r²SCAN, the best at each charge that the defect held. A relaxation stops, often at its first step in the second functional, once it is predicted to gain under 4 meV more in the first or 8 meV in the second (16 after its first step), and that gain is counted. One that runs out of steps may have up to 50 meV left. The size correction (after Kumagai and Oba) uses a static permittivity of 46 to 157 by axis. Each of two sites of Pb had its own search through the charges. The numbers here are for the site Pb2, on which the defect costs least in PBEsol at a charge of +4.", "An element's sites are numbered in the order in which the structure lists them.", "Every value leaves out spin–orbit coupling, which in r²SCAN narrows the host's gap by 0.29 eV (9%).", "The host was relaxed with its symmetry kept. On a coarser k-mesh that both codes took, VASP's gap with the supercell's PAW files differs from our DFT code's in HSE06 by +0.016 eV (+0.4%), and in DD-RSH-CAM by +0.048 eV (+1.1%). The conduction-band bottom is set by our DFT code's gap, so depths below it from VASP's cells would change by as much against VASP's own.", "DD-RSH-CAM's share of exact exchange comes from the electronic permittivity in r²SCAN, and wasn't made self-consistent. Fitted to the screening in the random-phase approximation on r²SCAN's bands, its inverse range is 1.36 Å⁻¹.", "The search can miss a lower structure. In the quickest 59 settled defects of a random sample, twelve further random starting structures at each charge that they held lowered the least energy at some Fermi level by over 0.1 eV in 8, in r²SCAN's first supercell, and by up to 1.3 eV (26% of that gap). This record's search had no such random structures.", "To scale any error here, 0.1 eV is 2.6% of this crystal's gap in HSE06. The tests and other runs of ours that the methods' notes cite mostly used earlier builds of the programs."], "on r²SCAN": ["The band edges are HSE06's, by our DFT code, 3.9 eV apart, with the top placed by VASP. Aligned by the mean electrostatic potential, HSE06's valence-band top lies 0.45 eV below r²SCAN's, and its conduction-band bottom 0.14 eV above r²SCAN's, whose gap is 3.27 eV with the supercell's settings. Unless it is said below, a deep level stays put while those edges move, so its depth changes by that edge's shift.", "The defect's levels aren't settled, since at a charge of −4 a rearrangement reached the far half of the cell. Started from the same rearrangement, the perfect supercell falls by 0.18 eV in PBEsol, so at the search's rough settings the crystal itself isn't stable.", "The study goes on without counting those runs of the defect, so none of the numbers below is settled. It takes more than one electron at once, but there the charge −3 lies 0.08 eV higher, so near that a negative U isn't shown.", "At a charge of +3, with one unpaired electron and 84% of the atoms' spin on one Mo, it has 5 O at 1.72 to 2.08 Å, where Pb had 8 O at 2.49 to 3.01 Å (of which 3 O are now 3.36 to 3.63 Å away), and lies 0.7 Å off the site, and one O atom has moved 1.6 Å towards the defect's site. At a charge of +2, with two unpaired electrons and 91% of the atoms' spin on one Mo, it has 6 O at 1.98 to 2.97 Å, where Pb had 8 O at 2.49 to 3.01 Å (of which 2 O are now 3.60 to 3.84 Å away), and lies 0.6 Å off the site. At a charge of +1, with three unpaired electrons and 91% of the atoms' spin on one Mo, it has 6 O at 2.08 to 2.35 Å, where Pb had 8 O at 2.49 to 3.01 Å (of which 2 O are now 3.90 Å away), and lies 0.8 Å off the site. At a charge of 0, with four unpaired electrons and 87% of the atoms' spin on one Mo, it has 4 O at 2.08 to 2.14 Å, where Pb had 8 O at 2.49 to 3.01 Å (of which 4 O are now 3.32 to 4.04 Å away), and lies 1.2 Å off the site.", "Formation energy, not settled: 2.44 eV with the Fermi level in mid-gap (−5.12 eV at the valence-band top and 1.85 eV at the conduction-band bottom), under the conditions of growth that favour the defect most, with chemical potentials, counted from the elements at 0 K, of −1.90 eV for Mo and 0.00 eV for Pb, in equilibrium with elemental Pb, solid PbO from the Materials Project and solid Pb₂MoO₅ from the Materials Project. Where the energy is below zero, the defect would form until it had moved the Fermi level. These energies put the crystal 34 meV per atom above its competing phases of other formulas, so it is taken as level with them, which narrows the chemical potentials' range or fixes them.", "Its luminescence isn't settled, since its levels aren't, so these numbers are only for information. The atoms then move, by 15.3 amu^½ Å in mass-weighted distance, and give 1.11 eV to phonons, so the emission peaks at 0.91 eV. Of that relaxation, 0.37 eV is the correction for the cell's size, mostly for the ions' polarisation beyond it. The motion and its forces are only those within the cell. By the forces that set off that motion, the phonons' mean energy is 61 meV, and so the Huang–Rhys factor is 18. That makes the band 0.61 eV wide at half its height in the cold, and 0.67 eV at 300 K. The two states' parabolas cross 0.19 eV up, which is the classical barrier to capture without light. Any error in HSE06's gap passes into these energies.", "At a charge of −4 at least one starting structure didn't settle, or moved atoms too far out for this cell, and is left out. Where Mo has a partly filled d or f shell, its levels are less sure, since r²SCAN misplaces such a shell.", "The levels on the other site are only for information, and are from r²SCAN's energies, counted from HSE06's valence-band top. On Pb1 it costs 0.03 eV more in mid-gap, and has (+4/+2) at 1.84 eV; (+2/+1) at 2.79 eV; (+1/−1) at 2.88 eV; (−1/−2) at 3.16 eV; (−2/−4) at 3.49 eV.", "These further numbers aren't settled. Another state at a charge of −4 isn't counted, since a rearrangement reached the far half of the cell. If it is counted, then by r²SCAN's own states, at +4, +3, +2, +1, 0, −1, −2, −3 and −4, (−2/−4) lies 0.50 eV below the conduction-band bottom. A rearranged cell's energy may include the 0.18 eV that the perfect supercell gains too.", "The chemical potentials rest on energies at 0 K in r²SCAN, by our DFT code, of the elements, the host and any competing phases, each relaxed within its symmetry and searched for lower magnetic states in small cells. Those phases were picked from lists of known and predicted crystals by earlier calculations and learned potentials' estimates, so one may have been missed. Unmeasured cells that seem to be only the host with a little of the guest weren't counted.", "Only the nearest neighbours are listed, so longer bonds may be left out."], "on HSE06": ["The defect's levels aren't settled, since at a charge of −4 a rearrangement reached the far half of the cell. Started from the same rearrangement, the perfect supercell falls by 0.18 eV in PBEsol, so at the search's rough settings the crystal itself isn't stable. The study goes on without counting those runs of the defect, so none of the numbers below is settled.", "Our DFT code then relaxed the perfect cell and eleven of the defect's structures in HSE06, on the same lattice. The perfect cell's atoms moved by up to 0.05 Å, which gained 0.08 eV, and the defect's structures were given the same moves beforehand. The valence-band top and the gap of 3.92 eV are HSE06's by our DFT code for the crystal's own cell, whose atoms were relaxed likewise, but on a k-mesh and with its symmetry kept. That widened the gap by 0.07 eV.", "At each structure's end our DFT code searched for a lower electronic state, with the net spin free. The atoms were held in that search, so it can miss a state that is lower only once they have moved. For the states that count it found none more than 0.03 eV lower.", "It takes more than one electron at once, but there the charge −3 lies 0.07 eV higher, so near that a negative U isn't shown.", "At a charge of +4, it has 5 O at 1.70 to 2.02 Å, where Pb had 6 O at 2.45 to 2.80 Å (of which 3 O are now 3.35 to 3.67 Å away), and lies 0.8 Å off the site, and one O atom has moved 1.7 Å towards the defect's site. At a charge of +3, with one unpaired electron and 77% of the atoms' spin on one Mo, it has 5 O at 1.70 to 2.07 Å, where Pb had 6 O at 2.45 to 2.80 Å (of which 3 O are now 3.35 to 3.65 Å away), and lies 0.8 Å off the site, and one O atom has moved 1.6 Å towards the defect's site. At a charge of +2, with two unpaired electrons and 81% of the atoms' spin on one Mo, it has 6 O at 1.96 to 2.93 Å, where Pb had 6 O at 2.45 to 2.80 Å, and lies 0.6 Å off the site. At a charge of +1, with three unpaired electrons and 82% of the atoms' spin on one Mo, it has 5 O at 1.99 to 2.19 Å, where Pb had 6 O at 2.45 to 2.80 Å (of which 1 O is now 3.02 Å away), and lies 0.7 Å off the site. At a charge of 0, with four unpaired electrons and 77% of the atoms' spin on one Mo, it has 4 O at 2.08 to 2.12 Å, where Pb had 6 O at 2.45 to 2.80 Å (of which 2 O are now 3.35 to 3.39 Å away), and lies 1.2 Å off the site.", "The defect's own relaxation in HSE06 gained 0.13 eV at +4, 0.12 eV at +3, 0.06 eV at +2, 0.17 eV at +1, 0.05 eV at 0, 0.07 eV at −1, 0.05 eV at −2, 0.08 eV at −3 and 0.08 eV at −4.", "At a charge of +3 the defect can capture an electron from the conduction-band bottom, which frees 2.03 eV. Its luminescence isn't settled, since its levels aren't, so these numbers are only for information. The atoms then move, by 16.1 amu^½ Å in mass-weighted distance, and give 2.22 eV to phonons, which is more than that, so it gives off no light. Of that relaxation, 0.27 eV is the correction for the cell's size, mostly for the ions' polarisation beyond it. The motion and its forces are only those within the cell. By the forces that set off that motion, the phonons' mean energy is 46 meV, and so the Huang–Rhys factor is 48. The two states' parabolas cross 0.00 eV up, which is the classical barrier to capture without light. Any error in HSE06's gap passes into these energies.", "At a charge of −4 at least one starting structure didn't settle, or moved atoms too far out for this cell, and is left out. Where Mo has a partly filled d or f shell, its levels are less sure, since its starting structures and spins come from semilocal functionals, and a hybrid too can misplace such a shell.", "The levels on the other site are only for information, and are from r²SCAN's energies, counted from HSE06's valence-band top. On Pb1 it costs 0.03 eV more in mid-gap, and has (+4/+2) at 1.84 eV; (+2/+1) at 2.79 eV; (+1/−1) at 2.88 eV; (−1/−2) at 3.16 eV; (−2/−4) at 3.49 eV.", "These further numbers aren't settled. Another state at a charge of −4 isn't counted, since a rearrangement reached the far half of the cell before the hybrid's own relaxation. If it is counted, then by HSE06's own states, at +4, +3, +2, +1, 0, −1, −2, −3 and −4, (−2/−4) lies 0.64 eV below the conduction-band bottom. A rearranged cell's energy may include the 0.18 eV that the perfect supercell gains too.", "Only the nearest neighbours are listed, so longer bonds may be left out."], "on DD-RSH-CAM": ["The defect's levels aren't settled, since at a charge of −4 a rearrangement reached the far half of the cell. Started from the same rearrangement, the perfect supercell falls by 0.18 eV in PBEsol, so at the search's rough settings the crystal itself isn't stable. The study goes on without counting those runs of the defect, so none of the numbers below is settled.", "Our DFT code then relaxed the perfect cell and eleven of the defect's structures in DD-RSH-CAM, on the same lattice. The perfect cell's atoms moved by up to 0.17 Å, which gained 0.35 eV, and the defect's structures were given the same moves beforehand. The valence-band top and the gap of 4.42 eV are DD-RSH-CAM's by our DFT code for the crystal's own cell, whose atoms were relaxed likewise, but on a k-mesh and with its symmetry kept. That widened the gap by 0.08 eV. DD-RSH-CAM's share of exact exchange falls from 100% at short range to 18% at long range, which is the inverse of the crystal's electronic permittivity, and is half way between at 0.4 Å. Where a band edge is made of d levels whose shell isn't full, DD-RSH-CAM's gap can be far too wide: by 1 to 3 eV in the monoxides from MnO to NiO (Liu et al., 2020, J. Phys.: Condens. Matter 32, 015502). In our tests it is 0.7 eV too wide in TiO₂, whose shell is empty, and in LiCoO₂, whose cobalt has no moment, it is 6.5 eV where HSE06 gives 4.2.", "At each structure's end our DFT code searched for a lower electronic state, with the net spin free. The atoms were held in that search, so it can miss a state that is lower only once they have moved. For the states that count it found none more than 0.03 eV lower.", "Its levels in DD-RSH-CAM aren't settled, since not every run finished soundly.", "That puts (+4/+3) 2.08 eV, (+3/+2) 1.84 eV, (+2/+1) 1.16 eV, (+1/0) 1.00 eV, (0/−1) 0.89 eV, (−1/−2) 0.70 eV and (−2/−4) 0.39 eV below HSE06's conduction-band bottom.", "These further numbers aren't settled. States at a charge of +1, −1, −3 and −4 aren't counted, since in the hybrid even the atoms far from the defect moved a long way. A state at a charge of −4 isn't counted, since a rearrangement reached the far half of the cell before the hybrid's own relaxation. If they are counted, then by DD-RSH-CAM's own states, at +4, +3, +2, +1, 0, −1, −2, −3 and −4, (+4/+3) lies 1.74 eV above the valence-band top, (+3/+1) lies 1.92 eV above the valence-band top, (+1/−1) lies 1.06 eV below the conduction-band bottom, (−1/−4) lies 0.61 eV below the conduction-band bottom, the uncounted state at a charge of −3 misses being stable by 0.04 eV and the uncounted state at a charge of −4 misses being stable by 0.10 eV. A rearranged cell's energy may include the 0.18 eV that the perfect supercell gains too."]}, "run_times": ["HSE06 single point, with a search for lower states, in our DFT code (80 atoms): 17 s on one H100.", "HSE06 relaxation, with a search for lower states, in our DFT code (80 atoms): 17 s on one H200.", "HSE06 band edges of the host in our DFT code (40 atoms): 43 s on 16 vCPUs (AMD EPYC).", "HSE06 relaxation of the host's own cell in our DFT code (40 atoms): 519 s on 8 vCPUs (Intel Xeon).", "HSE06 band edges of the host in our DFT code (40 atoms): 272 s on 8 vCPUs (Intel Xeon).", "HSE06 relaxation, with a search for lower states, in our DFT code, 12 runs (80 atoms): 1,420 to 5,118 s each on 8 vCPUs (AMD EPYC, Intel Xeon).", "DD-RSH-CAM single point, with a search for lower states, in our DFT code (80 atoms): 790 s on 8 vCPUs (AMD EPYC).", "DD-RSH-CAM relaxation, with a search for lower states, in our DFT code, 12 runs (80 atoms): 965 to 16,035 s each on 8 vCPUs (AMD EPYC, Intel Xeon).", "DD-RSH-CAM band edges of the host in our DFT code (40 atoms): 105 s on 16 vCPUs (AMD EPYC).", "DD-RSH-CAM relaxation of the host's own cell in our DFT code (40 atoms): 431 s on 8 vCPUs (AMD EPYC).", "DD-RSH-CAM band edges of the host in our DFT code (40 atoms): 444 s on 8 vCPUs (Intel Xeon).", "HSE06 single point, with a search for lower states, in our DFT code (80 atoms): 2,862 s on 8 vCPUs (AMD EPYC)."]}